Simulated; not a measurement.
{"formula": "Y6RhTe2", "space_group": "Pnma", "property": "relaxed structure and formation energy", "method": {"name": "r²SCAN+rVV10", "program": "dft"}, "notes": ["The values with spin–orbit coupling rest on a further run, with no atom moved and the spins started along c. All the others leave it out.", "The hull is built from a list of measured and predicted phases of these elements, in the same method. Most of those were relaxed by a learned potential and then loosely by DFT, which in a few left the potential's cell as it was.", "In our tests the cohesive energies of 22 transition metals missed by 0.4 eV per atom on average, and a compound carries its elements' errors in proportion.", "The states at the Fermi level are averaged over about 0.1 eV.", "A label such as Y1 counts that element's sites, in the structure's order.", "The formation energy is relative to hcp Y (ferromagnetic in r²SCAN+rVV10, unlike the real metal; the moments lower that metal by about 40 meV per Y atom), fcc Rh and trigonal Te."], "caution": "Some of these results are doubtful; see the notes after them.", "structure": {"cell": {"a": 21.718, "b": 4.01, "c": 11.499}, "sites": [["Y", "4c", 0.0045, 0.25, 0.1161], ["Y", "4c", 0.1096, 0.25, 0.8023], ["Y", "4c", 0.1525, 0.25, 0.5266], ["Y", "4c", 0.2645, 0.25, 0.2379], ["Y", "4c", 0.3569, 0.25, 0.5602], ["Y", "4c", 0.4766, 0.25, 0.8814], ["Rh", "4c", 0.4271, 0.25, 0.1333], ["Te", "4c", 0.1247, 0.25, 0.2634], ["Te", "4c", 0.2383, 0.25, 0.9545]], "relaxed_in": "r²SCAN+rVV10", "before_relaxation": {"source": "a calculated one from the Materials Project", "space_group": "Pnma", "cell": {"a": 21.881, "b": 4.024, "c": 11.545}, "sites": [["Y", "4c", 0.0086, 0.25, 0.1175], ["Y", "4c", 0.1096, 0.25, 0.8166], ["Y", "4c", 0.1509, 0.25, 0.5368], ["Y", "4c", 0.2656, 0.25, 0.2462], ["Y", "4c", 0.3552, 0.25, 0.5693], ["Y", "4c", 0.4775, 0.25, 0.8801], ["Rh", "4c", 0.4277, 0.25, 0.147], ["Te", "4c", 0.1262, 0.25, 0.2723], ["Te", "4c", 0.2397, 0.25, 0.9635]]}}, "values": {"formation_energy_eV_per_atom": -0.941, "energy_above_hull_meV_per_atom": 4, "cohesive_energy_eV_per_atom": 5.04, "band_gap_eV": 0.0, "states_at_fermi_level_per_eV_per_atom": 0.53, "unenhanced_sommerfeld_coefficient_mJ_per_K2_per_mol_of_atoms": 1.26, "density_g_per_cm3": 5.91, "volume_Å3_per_atom": 27.81, "magnetic_order": "ferromagnetic", "kind_of_order_is_decided_in_this_method": false, "net_moment_μB_per_formula_unit": 0.2, "formation_energy_with_spin_orbit_eV_per_atom": -0.937, "band_gap_with_spin_orbit_eV": 0.0, "dimensions_of_bonding": 3, "is_polar": false, "nearest_neighbours_Å": {"Y–Rh": 2.9, "Y–Te": 3.05}, "neighbours": {"Y1": "1 Te at 3.11 Å, 11 Y at 3.32 to 4.01 Å and 1 Rh at 3.34 Å", "Y2": "2 Rh at 2.90 Å (87° apart), 1 Te at 3.30 Å and 8 Y at 3.30 to 3.65 Å", "Y3": "2 Rh at 2.92 Å, 3 Te (1 at 3.09 and 2 at 3.22 Å) and 3 Y (1 at 3.30 and 2 at 3.63 Å)", "Y4": "4 Te (1 at 3.05, 2 at 3.20 and 1 at 3.31 Å), 6 Y (2 at 3.47, 2 at 3.63 and 2 at 3.89 Å) and 1 Rh at 3.73 Å", "Y5": "4 Te (2 at 3.10 and 2 at 3.13 Å) and 7 Y at 3.65 to 3.89 Å", "Y6": "3 Rh (2 at 2.90 and 1 at 3.09 Å), 2 Te at 3.27 Å and 5 Y (2 at 3.53, 1 at 3.58 and 2 at 3.67 Å)", "Rh": "8 Y at 2.90 to 3.34 Å", "Te1": "7 Y at 3.05 to 3.27 Å", "Te2": "8 Y at 3.13 to 3.31 Å"}, "lowest_mixture_of_other_formulas": [{"formula": "Y7Rh2Te2", "space_group": "Imm2", "share_of_atoms": 0.611, "formation_energy_eV_per_atom": -0.96, "structure_is_by_analogy": true}, {"formula": "Y8Te3", "space_group": "C2/m", "share_of_atoms": 0.349, "formation_energy_eV_per_atom": -0.882, "structure_is_from": "the Materials Project"}, {"formula": "Y3Te2", "space_group": "Pnma", "share_of_atoms": 0.04, "formation_energy_eV_per_atom": -1.281, "structure_is_from": "Alexandria"}], "energy_above_that_mixture_meV_per_atom": 4}, "notes_on_the_results": {"notes": ["DFT reaches this structure both by itself and after a learned potential has taken the relaxation's first steps. No distortion of lower symmetry was looked for, except any that an order of spins or orbitals brings, so the crystal may be unstable against one.", "Through its 1 to 4 Te, each Y shares a face with 0 to 1 Y, edges with 0 to 7 Y, and corners with 6 to 18 Y (Y–Te–Y 65 to 143°). That count leaves out Rh.", "Learned potentials relaxed some other structures of this formula and put them higher, and DFT didn't calculate them, so one may still be lower. The nearest is in space group P-62m, and is estimated to lie about 15 meV per atom higher.", "The relaxed crystal is itself among the listed phases, one from the Materials Project, and the Materials Project or the COD lists a sample in its space group.", "The magnetic order is undecided, since a rougher run with opposed spins, which are slight within the atomic spheres, ended near or below parallel spins and wasn't followed up. DFT often gives a metal weak moments that the real one lacks, so this one's may not be real.", "Its states at the Fermi level have no value with spin–orbit coupling, since the ground state and the further runs with it and without it don't all have the same net moment, which may or may not be the coupling's doing."], "on_the_method": {"known_error": "On compounds with a large volume per atom in our tests, it missed measured formation enthalpies by 0.06 eV per atom and volumes by 1.7% on average. Its competing phases and elements may have used any of our builds. Put on one zero, their energies agreed within 0.13 meV per atom in nine of ten, but about one magnetic run in fifty ended in another state."}}, "run_times": {"relaxation_and_ground_state": ["The learned potential PET-MAD, first guess at the structure, which DFT may not use (36 atoms): 15 s on 4 vCPUs (AMD EPYC).", "r²SCAN+rVV10 single point, 16 runs: from 15 s (36 atoms, 42 k-points, light settings) to 17 min (72 atoms, 24 k-points, spin-polarised, light settings) on 16 vCPUs, summing to 47 min.", "r²SCAN+rVV10 relaxation, 2 runs (36 atoms, spin-polarised, 6 steps): 2.5 min (16 k-points) and 6.2 min (40 k-points) on 16 vCPUs (AMD EPYC).", "r²SCAN+rVV10 single point with band energies (36 atoms, 96 k-points, bands at 66 k-points, spin-polarised): 5.2 min on 16 vCPUs (AMD EPYC).", "r²SCAN+rVV10 single point with density of states (36 atoms, 24 k-points, 192-point k-mesh for the density of states, spin-polarised): 3.4 min on 16 vCPUs (AMD EPYC).", "r²SCAN+rVV10+SOC single point with density of states (36 atoms, 24 k-points, 192-point k-mesh for the density of states): 16 min on 16 vCPUs (AMD EPYC).", "Together these used 21 vCPU-hours."]}}